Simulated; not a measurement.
{"material": "amorphous Sr₀.₈Al₀.₂O₀.₆₇N₀.₂₉ on 4H-SiC", "family": "amorphous insulators on GaN and silicon carbide", "design": {"channel": "4H-SiC", "host": "Sr", "guest": "Al", "share": 0.2, "nitrogen": 0.3}, "what": "one cell of amorphous Sr₀.₈Al₀.₂O₀.₆₇N₀.₂₉", "formula": "Al11Sr44N15O38", "method": "Quenched from the melt with the learned potential PET-MAD, which also gave the vibrations, and relaxed with its cell in r²SCAN (our DFT code). The gap with vibrations is from one snapshot, so its difference from the gap at rest is noisy. A gap is at Γ. It passes over one filled level for every 20 anions, and up to as many empty ones that are spread over fewer than ten atoms. The optical permittivity is from r²SCAN in VASP.", "check_against_measurements": {"summary": "Barriers for holes were compared with 18 photoemission values from three groups, mostly of simple oxides on GaN. A change of insulator within one group's values was 0.63 eV off, against 1.03 eV for predicting no change, but among the metal oxides alone it was hardly better than predicting no change. Barriers for electrons failed the same check (1.6 eV off, no better than no change), and oxynitrides, the interface's own dipole and the other properties are unchecked.", "properties": {"barrier for holes": {"bar": "missed, with an error in a change of 0.63 eV, where 0.5 was allowed and predicting no change gives 1.03", "least_change_taken_as_resolved": "0.65 eV"}}, "failed": {"barrier for electrons": "an error in a change of 1.63 eV, against a bar of 0.50 and 1.60 for predicting no change"}}, "known_limit": "Against 12 measured cases on GaN and SiC, ten of this method's conduction edges were within about 0.8 eV, as often high as low. MgO's was about 3 eV too low, and that of an oxide of Al and Ti 1.5 eV too high. So a change in the barrier for electrons between insulators was no better than predicting none.", "caveats": ["By our own rule, a cell is partly crystallised if its cations' strongest Bragg peak is over half a perfect crystal's. Glassy ones have 0.15 to 0.4 of it, and some lie between.", "The hybrid's gaps of these glasses can miss those of real films by about 2 eV either way. Silica's is 9.9 eV against a measured 8.9 (Afanas'ev and Stesmans, 2000), and MgO's barriers on GaN are 2.3 eV for holes and 0.1 for electrons, against a measured 1.2 and 2.8 (Supardan and colleagues, 2019)."], "quench_ps": 13.8, "partly_crystallised": false, "gap_ev": {"r2scan": 1.703, "hse06": 2.406, "dielectric_dependent_pbe0": 2.77, "dielectric_dependent_pbe0_with_vibrations": 2.645}, "cations": {"Al": {"anions_around": 3.909, "median_bond_angstrom": 1.828}, "Sr": {"anions_around": 5.023, "median_bond_angstrom": 2.546}}, "largest_force_left_ev_angstrom": 0.063, "structure_from_learned_potential": {"lattice_angstrom": [[12.731, 0.0, 0.0], [0.0, 12.731, 0.0], [0.0, 0.0, 12.731]], "sites_fractional": [["Sr", 0.7769, 0.6402, 0.5694], ["O", 0.9476, 0.9403, 0.373], ["N", 0.8802, 0.3629, 0.895], ["Sr", 0.5097, 0.8713, 0.7772], ["Sr", 0.6598, 0.6103, 0.2944], ["Sr", 0.5435, 0.8683, 0.0794], ["O", 0.0217, 0.0814, 0.0937], ["Sr", 0.4123, 0.2637, 0.4638], ["Sr", 0.0502, 0.0041, 0.5351], ["Sr", 0.5567, 0.0591, 0.5872], ["Al", 0.7774, 0.2567, 0.9127], ["N", 0.1922, 0.4036, 0.1135], ["Sr", 0.4624, 0.5402, 0.6024], ["Al", 0.9429, 0.6821, 0.2566], ["Sr", 0.8212, 0.0592, 0.0654], ["Al", 0.3422, 0.9462, 0.4912], ["Sr", 0.9797, 0.7159, 0.7765], ["Sr", 0.4637, 0.3061, 0.7793], ["Sr", 0.5855, 0.1073, 0.9257], ["O", 0.6044, 0.0231, 0.7575], ["Sr", 0.4355, 0.5856, 0.9079], ["O", 0.7548, 0.2427, 0.0515], ["O", 0.3823, 0.9916, 0.8778], ["Sr", 0.6445, 0.3822, 0.4607], ["O", 0.3979, 0.2055, 0.242], ["O", 0.8452, 0.1281, 0.881], ["Al", 0.8806, 0.5095, 0.8686], ["N", 0.1776, 0.676, 0.9049], ["O", 0.6581, 0.7673, 0.1886], ["N", 0.2699, 0.0876, 0.0776], ["N", 0.2646, 0.3847, 0.404], ["O", 0.7745, 0.0914, 0.2537], ["Sr", 0.0501, 0.2659, 0.0769], ["O", 0.1399, 0.9327, 0.9849], ["Sr", 0.3475, 0.391, 0.2241], ["O", 0.1295, 0.9416, 0.2213], ["Sr", 0.0326, 0.7955, 0.0205], ["N", 0.0752, 0.3306, 0.7074], ["Sr", 0.6843, 0.6715, 0.8192], ["Sr", 0.765, 0.1258, 0.444], ["O", 0.4236, 0.1983, 0.9922], ["Sr", 0.1066, 0.554, 0.0331], ["N", 0.2586, 0.5972, 0.5632], ["Sr", 0.293, 0.0385, 0.702], ["Sr", 0.0215, 0.0372, 0.8781], ["Sr", 0.1106, 0.2854, 0.513], ["N", 0.9189, 0.8084, 0.181], ["Sr", 0.0973, 0.4391, 0.2732], ["O", 0.3427, 0.4454, 0.8295], ["Al", 0.0138, 0.872, 0.2718], ["O", 0.4875, 0.7626, 0.9319], ["O", 0.6849, 0.7858, 0.6669], ["Al", 0.2174, 0.4954, 0.477], ["O", 0.9566, 0.318, 0.237], ["O", 0.0902, 0.2513, 0.898], ["Sr", 0.765, 0.895, 0.2882], ["N", 0.8311, 0.5639, 0.7451], ["Sr", 0.9657, 0.1261, 0.2799], ["O", 0.9425, 0.7479, 0.6002], ["O", 0.714, 0.4249, 0.2671], ["N", 0.6588, 0.9497, 0.4493], ["O", 0.5176, 0.0564, 0.1313], ["Sr", 0.8159, 0.8849, 0.5511], ["N", 0.2844, 0.1878, 0.8171], ["O", 0.3744, 0.9314, 0.3554], ["O", 0.6974, 0.9323, 0.9848], ["Sr", 0.1983, 0.5175, 0.7498], ["O", 0.2101, 0.8897, 0.4956], ["Sr", 0.9546, 0.4622, 0.6267], ["Sr", 0.7719, 0.9595, 0.8053], ["Sr", 0.6552, 0.2406, 0.2105], ["Sr", 0.5596, 0.7953, 0.5089], ["N", 0.8223, 0.3511, 0.5403], ["O", 0.0732, 0.4896, 0.4687], ["Al", 0.3261, 0.1059, 0.9332], ["Sr", 0.8641, 0.2078, 0.6936], ["O", 0.5928, 0.2033, 0.4094], ["Al", 0.4035, 0.1362, 0.1201], ["O", 0.5568, 0.5543, 0.7678], ["Al", 0.0156, 0.3573, 0.8407], ["O", 0.0292, 0.5004, 0.8557], ["O", 0.8565, 0.6466, 0.3628], ["O", 0.3482, 0.0884, 0.5067], ["Al", 0.1495, 0.2175, 0.7711], ["Sr", 0.2677, 0.7711, 0.6406], ["O", 0.5085, 0.3594, 0.5991], ["Sr", 0.5283, 0.0402, 0.3221], ["O", 0.8643, 0.0504, 0.6032], ["N", 0.4186, 0.8942, 0.6021], ["Sr", 0.3011, 0.8352, 0.9534], ["O", 0.6092, 0.5925, 0.4786], ["O", 0.0672, 0.7446, 0.3105], ["Sr", 0.8766, 0.4383, 0.3647], ["O", 0.922, 0.8591, 0.886], ["Sr", 0.2548, 0.8028, 0.3019], ["Sr", 0.687, 0.4155, 0.7209], ["Sr", 0.2489, 0.0902, 0.3185], ["O", 0.8427, 0.5911, 0.9752], ["Sr", 0.0647, 0.6878, 0.4852], ["Sr", 0.2799, 0.3301, 0.959], ["Al", 0.146, 0.0139, 0.0959], ["N", 0.2073, 0.7174, 0.8146], ["N", 0.6602, 0.2683, 0.8313], ["O", 0.095, 0.137, 0.413], ["Sr", 0.7837, 0.7647, 0.0473], ["O", 0.9753, 0.5651, 0.1896], ["O", 0.1052, 0.0978, 0.7096], ["Sr", 0.8298, 0.433, 0.1034]]}, "structure_after_r2scan": {"lattice_angstrom": [[13.073, 0.462, 0.196], [0.462, 12.33, 0.027], [0.196, 0.027, 12.587]], "sites_fractional": [["Sr", 0.7277, 0.6525, 0.5787], ["O", 0.9454, 0.9535, 0.3784], ["N", 0.8403, 0.3693, 0.8165], ["Sr", 0.5071, 0.8694, 0.7824], ["Sr", 0.6335, 0.6192, 0.2635], ["Sr", 0.5302, 0.8573, 0.0573], ["O", 0.0454, 0.0556, 0.0887], ["Sr", 0.4292, 0.2579, 0.4553], ["Sr", 0.0543, 0.0042, 0.5338], ["Sr", 0.6258, 0.0192, 0.6088], ["Al", 0.7392, 0.2911, 0.8959], ["N", 0.2138, 0.3887, 0.1128], ["Sr", 0.4499, 0.5581, 0.5933], ["Al", 0.9521, 0.6733, 0.2869], ["Sr", 0.8699, 0.1232, 0.033], ["Al", 0.3423, 0.9632, 0.507], ["Sr", 0.9849, 0.7376, 0.784], ["Sr", 0.4727, 0.2889, 0.7408], ["Sr", 0.5778, 0.1131, 0.9274], ["O", 0.513, 0.0904, 0.7498], ["Sr", 0.5115, 0.5261, 0.8845], ["O", 0.7645, 0.2896, 0.0334], ["O", 0.3787, 0.9628, 0.9043], ["Sr", 0.6408, 0.402, 0.4384], ["O", 0.4011, 0.1951, 0.2545], ["O", 0.7728, 0.1441, 0.8652], ["Al", 0.8587, 0.5189, 0.8559], ["N", 0.1415, 0.6602, 0.9057], ["O", 0.6619, 0.7844, 0.1735], ["N", 0.2749, 0.0682, 0.1145], ["N", 0.2802, 0.382, 0.4124], ["O", 0.7921, 0.1102, 0.2264], ["Sr", 0.1131, 0.2325, 0.0584], ["O", 0.1803, 0.8959, 0.0097], ["Sr", 0.355, 0.3939, 0.2281], ["O", 0.1326, 0.9213, 0.2424], ["Sr", 0.0415, 0.7963, 0.0398], ["N", 0.0813, 0.3457, 0.7444], ["Sr", 0.6833, 0.7006, 0.8271], ["Sr", 0.7706, 0.1445, 0.4333], ["O", 0.4066, 0.1787, 0.9995], ["Sr", 0.1011, 0.5382, 0.0525], ["N", 0.2388, 0.6235, 0.5369], ["Sr", 0.3375, 0.0587, 0.7231], ["Sr", 0.08, 0.9949, 0.8761], ["Sr", 0.1639, 0.2587, 0.5421], ["N", 0.9271, 0.7951, 0.2009], ["Sr", 0.1067, 0.3778, 0.2887], ["O", 0.3675, 0.4549, 0.8004], ["Al", 0.016, 0.8628, 0.2898], ["O", 0.4959, 0.7224, 0.9122], ["O", 0.6928, 0.8353, 0.6745], ["Al", 0.2138, 0.4966, 0.4761], ["O", 0.9746, 0.2999, 0.1889], ["O", 0.007, 0.208, 0.8939], ["Sr", 0.769, 0.9149, 0.2637], ["N", 0.8619, 0.5973, 0.7285], ["Sr", 0.9766, 0.1219, 0.2677], ["O", 0.0098, 0.8334, 0.618], ["O", 0.7277, 0.4412, 0.2601], ["N", 0.6692, 0.9439, 0.4305], ["O", 0.524, 0.0469, 0.1243], ["Sr", 0.8355, 0.877, 0.5264], ["N", 0.2267, 0.159, 0.8765], ["O", 0.4005, 0.9356, 0.3787], ["O", 0.6656, 0.8894, 0.9256], ["Sr", 0.1973, 0.5225, 0.7589], ["O", 0.2165, 0.9205, 0.4847], ["Sr", 0.9453, 0.4381, 0.625], ["Sr", 0.7878, 0.9565, 0.8032], ["Sr", 0.6679, 0.2633, 0.1943], ["Sr", 0.534, 0.8136, 0.4656], ["N", 0.8092, 0.3411, 0.5269], ["O", 0.0794, 0.4664, 0.4826], ["Al", 0.3127, 0.0776, 0.9658], ["Sr", 0.8821, 0.1914, 0.7016], ["O", 0.6054, 0.2221, 0.3788], ["Al", 0.4041, 0.125, 0.1323], ["O", 0.5964, 0.5857, 0.7105], ["Al", 0.9781, 0.3473, 0.8533], ["O", 0.9726, 0.4624, 0.937], ["O", 0.8769, 0.6482, 0.4081], ["O", 0.3243, 0.1107, 0.5249], ["Al", 0.1198, 0.2084, 0.7948], ["Sr", 0.2265, 0.7928, 0.6446], ["O", 0.5183, 0.3724, 0.5803], ["Sr", 0.5417, 0.0478, 0.3144], ["O", 0.8135, 0.0497, 0.6112], ["N", 0.4043, 0.8878, 0.6164], ["Sr", 0.3066, 0.7668, 0.9372], ["O", 0.5918, 0.614, 0.4549], ["O", 0.0661, 0.7353, 0.3453], ["Sr", 0.8793, 0.4443, 0.3639], ["O", 0.9269, 0.8843, 0.9123], ["Sr", 0.2485, 0.776, 0.3581], ["Sr", 0.6889, 0.4104, 0.6914], ["Sr", 0.2538, 0.0789, 0.3248], ["O", 0.7884, 0.594, 0.9581], ["Sr", 0.0345, 0.6676, 0.5176], ["Sr", 0.3117, 0.3393, 0.947], ["Al", 0.1655, 0.9834, 0.117], ["N", 0.1722, 0.7198, 0.8132], ["N", 0.6077, 0.3295, 0.8556], ["O", 0.0972, 0.1738, 0.3968], ["Sr", 0.7939, 0.7721, 0.0432], ["O", 0.9806, 0.5476, 0.2227], ["O", 0.0917, 0.1086, 0.6981], ["Sr", 0.8549, 0.4379, 0.1008]]}, "run_times": ["r²SCAN and HSE06 on the channel's crystal in our DFT code (8 atoms): 8 s on 16 vCPUs (Intel Xeon).", "melt, quench and vibrations of the glass with PET-MAD, 6 runs (108 atoms): 1,659 to 2,059 s each on 4 vCPUs (AMD EPYC).", "r²SCAN relaxation of the glass in our DFT code, 5 runs (108 atoms): 147 to 1,600 s each on 16 vCPUs (AMD EPYC, Intel Xeon).", "levels of the glass in our DFT code, once with HSE06 and twice with dielectric-dependent PBE0, 5 runs (108 atoms): 513 to 756 s each on 16 vCPUs (Intel Xeon).", "r²SCAN relaxation of the glass in our DFT code, with no result: 1,129 s on 16 vCPUs (Intel Xeon).", "melt and quench of the insulator on the channel with PET-MAD, 10 runs (280 atoms): 734 to 1,917 s each on 16 vCPUs (AMD EPYC, Intel Xeon).", "r²SCAN relaxation of the stack in our DFT code, 10 runs (376 atoms): 388 to 1,860 s each on 16 vCPUs (Intel Xeon)."]}